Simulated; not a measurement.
{"material": "amorphous SiO₂/largely crystalline HfO₂ with an oxide layer of Pm, at 10.9×10¹⁴ cations/cm²", "family": "thinner and thicker dipole layers between amorphous silica and largely crystalline hafnia", "design": {"dopant": "Pm", "codopant": null, "share": 50, "cations": 12}, "added_cations_1e14_per_cm2": {"Pm": 10.88}, "method": "Learned potentials made this structure. NEP89 quenched the two films, and PET-MAD relaxed them, and then, with every mass set to 25 u, melted the middle of the stack at 5000 K, held it at 3200 K for 4.5 ps, cooled it to 1400 K in 9 ps and then to 100 K, and relaxed it. r²SCAN in our DFT code at 500 eV (PAW, Γ point, dipole correction) then relaxed it for up to 12 steps, towards 0.12 eV/Å. Atoms tagged 0 stayed where the potentials put them, and those tagged 2 moved as one body. The undoped stacks' and crystalline oxides' values were calculated beforehand in our DFT code, with the same PAW files. A threshold shift is the vacuum step of a blank, which is the same stack with a layer of HfO₂, less this stack's. The learned potential is poor for open 4f shells, so it melted La in place of Pm, and only the DFT relaxation tells the two apart. There Pm is trivalent, with its 4f electrons held in the core, so their levels are left out of the gap. The blank's layer has as many cations as this one. What HSE06 adds to the blank is taken from a blank with eight. No cell was tested for whether bonds still join the silica to the hafnia.", "check_against_measurements": "At this dose the method failed its check. With La, Al and Y, mean shifts from the blank were 0.37 V off, where predicting no shift gives 0.29, though the three came out in the measured order. From the stack with no layer, which wasn't the check's zero, they were 0.20 V off. The measured values were interpolated or scaled from other doses, and the other elements and quantities are unchecked at this one. No measured shift was compared for Pm.", "limits": "There is no silicon channel, gate metal or fixed charge, and the layer was put at the interface by hand. The potentials have no explicit long-range electrostatics. PET-MAD's energies favour large dipoles more than r²SCAN's do, so it probably exaggerates differences between layers. The slab's free faces can set its gap. The melt's height is fixed by an assumed volume for each oxide, which the added thickness mostly repeats.", "note": "This is one small glass. Its step scatters from glass to glass by 0.6 to 1.2 V, depending on the layer, so only the mean of many is a prediction. A state's shares are as our DFT code divides it among the atoms, and another division would give other shares.", "caution": "Some of these results are doubtful; see the notes after them.", "zero_of_the_shifts": "The blank only adds HfO₂ to HfO₂, which should shift nothing, yet its vacuum step lies 0.41 ± 0.05 V from that of the stack with no layer, for an unknown cause. So the zero of these shifts is unsure by about that much, and those from the blank were mostly more negative than the measured ones.", "threshold_shift_of_all_cells_V": {"mean": -0.833, "standard_error": 0.078, "cells": 128, "mean_from_the_stack_with_no_layer": -0.423}, "r2SCAN": {"vacuum_step_hafnia_less_silica_eV": -1.048, "slab_gap_eV": 3.673, "highest_filled_state_shares": {"O": 0.95, "Si": 0.0, "Hf": 0.02, "Pm": 0.03}, "lowest_empty_state_shares": {"O": 0.39, "Si": 0.0, "Hf": 0.61, "Pm": 0.0}, "threshold_shift_V": -0.826, "largest_force_left_eV_per_angstrom": 0.078, "dopants": {"Pm": {"effective_coordination_number": 5.68, "oxygen_bond_angstrom": 2.384, "share_of_its_oxygens_on_Si": 0.45, "share_of_its_oxygens_on_Hf": 0.5}}, "Si_O_Si_bridges": 40, "oxygens_on_one_Si": 16, "O_O_bonds": 0}, "structure_from_the_learned_potentials": {"cell_angstrom": [10.5, 10.5, 31.0], "elements": "O O O O Si O O Si O Si O Si O O O O O Si Si O O Si Si Si O Si O O O Si O O O Si Si O O O Si O Si O O Si O Si O O Si O O O O O Si O O O O O O Si O Si Si O O O Si O O Si O O Hf O O O O O Hf O Hf Hf O O O Hf Hf O Hf Hf O O Hf Hf O O O O O O O O O Hf O O Hf Hf O O O O O O O Hf O O O Hf Hf Hf O Hf Hf O O O Hf O O O Hf O O O Hf O Hf O Hf O O O O O Pm Pm Pm O O O O Pm Pm O Pm O O O O Pm Pm O Pm Pm Pm O O O O Pm", "tags": "111010101100111010101010011111110101000001110000000000011001110011110001112212122212112122222111111122121221212212112121112111222212211221112122111111111111111111111111111111", "positions_angstrom": [[0.886, 3.841, 16.42], [7.581, 7.83, 10.14], [3.83, 5.262, 11.734], [5.884, 2.443, 5.687], [8.615, 1.53, 11.583], [0.564, 1.267, 5.602], [5.897, 4.623, 13.358], [8.22, 1.629, 8.487], [8.814, 5.95, 9.558], [3.352, 6.048, 10.365], [4.979, 0.571, 7.452], [3.121, 4.092, 7.87], [7.852, 2.129, 15.008], [0.621, 9.213, 9.945], [1.384, 0.139, 12.153], [8.508, 2.124, 5.447], [0.784, 4.349, 13.769], [9.2, 8.319, 6.064], [1.748, 8.346, 9.186], [8.0, 7.351, 5.458], [3.86, 1.302, 12.292], [5.835, 0.018, 8.705], [7.973, 8.095, 16.658], [1.862, 1.843, 8.964], [3.276, 1.653, 5.818], [4.455, 8.11, 9.038], [8.292, 2.007, 10.053], [3.3, 4.9, 9.246], [2.073, 6.028, 15.612], [0.854, 5.02, 15.233], [1.026, 8.75, 14.398], [1.986, 6.937, 10.056], [7.012, 6.582, 7.735], [7.901, 6.347, 10.894], [3.934, 6.487, 6.357], [3.197, 9.1, 9.303], [9.583, 1.3, 7.684], [5.411, 6.386, 5.662], [4.66, 1.943, 6.637], [0.157, 7.94, 5.415], [6.974, 6.236, 6.134], [9.378, 0.067, 11.393], [3.116, 2.079, 9.966], [5.415, 4.605, 11.823], [1.915, 0.639, 7.872], [9.534, 1.0, 6.08], [1.792, 3.168, 8.002], [2.84, 7.321, 5.497], [8.152, 7.243, 8.695], [7.395, 0.229, 8.299], [2.162, 9.77, 5.612], [4.149, 7.168, 7.798], [7.429, 4.682, 5.816], [3.195, 5.057, 6.582], [1.643, 8.293, 5.994], [5.654, 0.789, 14.737], [4.568, 7.124, 10.296], [9.048, 9.944, 5.813], [7.467, 2.858, 7.729], [6.558, 5.41, 10.976], [5.384, 0.71, 10.088], [7.154, 0.914, 14.124], [4.41, 3.12, 7.726], [1.981, 0.748, 6.227], [4.46, 1.773, 10.905], [0.681, 1.442, 10.021], [5.757, 8.937, 8.741], [8.571, 6.407, 12.353], [7.337, 3.072, 6.121], [9.196, 7.953, 7.667], [1.437, 8.235, 7.591], [0.434, 0.018, 10.89], [9.578, 2.598, 12.316], [0.496, 8.557, 21.925], [2.286, 0.522, 25.157], [0.534, 6.92, 25.581], [7.281, 1.324, 12.508], [2.29, 9.768, 23.573], [5.612, 1.197, 20.578], [5.787, 9.776, 23.569], [9.285, 0.523, 25.155], [5.787, 7.248, 23.77], [9.277, 9.978, 21.355], [5.786, 0.525, 25.154], [5.804, 8.867, 19.797], [7.488, 3.602, 21.789], [5.786, 1.998, 23.764], [7.493, 2.168, 20.064], [7.537, 8.362, 24.053], [7.537, 4.48, 25.526], [5.786, 5.775, 25.158], [0.538, 3.108, 24.055], [4.038, 4.479, 25.53], [0.585, 3.357, 21.898], [7.534, 7.572, 19.862], [4.149, 2.146, 19.471], [7.628, 2.488, 18.015], [4.028, 5.934, 21.754], [0.431, 6.499, 18.217], [2.486, 3.565, 19.784], [0.536, 4.478, 25.526], [9.287, 7.244, 23.76], [0.473, 0.545, 21.486], [7.54, 6.922, 25.58], [7.546, 8.568, 21.805], [7.537, 3.112, 24.052], [2.286, 7.241, 23.767], [8.937, 0.752, 19.601], [4.035, 8.36, 24.057], [9.442, 4.578, 21.488], [7.537, 9.73, 25.528], [0.535, 9.727, 25.524], [0.557, 5.836, 21.537], [2.286, 1.991, 23.766], [4.676, 4.858, 16.514], [4.058, 8.89, 21.811], [4.034, 6.921, 25.585], [5.593, 4.622, 21.438], [9.288, 1.994, 23.766], [9.379, 8.602, 19.821], [4.034, 3.352, 21.905], [2.35, 4.715, 21.452], [4.036, 3.111, 24.055], [4.097, 7.403, 20.194], [7.144, 9.383, 17.197], [2.134, 9.858, 21.448], [2.286, 5.771, 25.159], [5.786, 4.526, 23.571], [4.036, 1.671, 25.581], [4.038, 9.729, 25.53], [1.918, 1.796, 16.413], [7.535, 1.672, 25.579], [9.284, 9.771, 23.57], [2.833, 0.812, 20.235], [5.971, 10.001, 21.493], [9.287, 4.521, 23.569], [0.536, 1.669, 25.584], [3.253, 2.694, 17.543], [0.529, 7.252, 20.08], [5.138, 1.146, 18.026], [9.286, 5.774, 25.152], [7.428, 7.474, 15.274], [0.537, 8.357, 24.052], [2.289, 4.52, 23.574], [8.145, 10.16, 14.392], [2.438, 6.156, 19.948], [2.103, 1.772, 14.456], [2.665, 10.415, 16.398], [8.698, 0.644, 16.988], [0.635, 1.986, 19.75], [1.404, 8.192, 16.48], [0.351, 1.231, 17.46], [8.805, 6.077, 20.304], [4.169, 8.38, 15.221], [5.986, 6.316, 20.305], [3.17, 10.139, 13.929], [4.79, 9.505, 17.288], [9.248, 3.458, 19.837], [5.299, 6.354, 15.066], [4.0, 7.386, 18.184], [9.494, 8.645, 16.406], [9.912, 5.785, 15.378], [7.478, 4.604, 15.963], [8.986, 4.905, 17.616], [5.84, 2.856, 16.432], [7.675, 0.678, 21.728], [8.49, 4.317, 13.905], [1.554, 2.605, 12.461], [2.784, 5.126, 17.794], [7.808, 7.012, 17.888], [2.112, 8.624, 19.878], [5.67, 3.581, 19.692], [5.263, 3.17, 11.087], [9.359, 8.316, 13.848]]}, "structure_after_r2SCAN": {"cell_angstrom": [10.5, 10.5, 31.0], "elements": "O O O O Si O O Si O Si O Si O O O O O Si Si O O Si Si Si O Si O O O Si O O O Si Si O O O Si O Si O O Si O Si O O Si O O O O O Si O O O O O O Si O Si Si O O O Si O O Si O O Hf O O O O O Hf O Hf Hf O O O Hf Hf O Hf Hf O O Hf Hf O O O O O O O O O Hf O O Hf Hf O O O O O O O Hf O O O Hf Hf Hf O Hf Hf O O O Hf O O O Hf O O O Hf O Hf O Hf O O O O O Pm Pm Pm O O O O Pm Pm O Pm O O O O Pm Pm O Pm Pm Pm O O O O Pm", "tags": "111010101100111010101010011111110101000001110000000000011001110011110001112212122212112122222111111122121221212212112121112111222212211221112122111111111111111111111111111111", "positions_angstrom": [[1.022, 3.77, 16.093], [7.582, 7.842, 10.126], [3.869, 5.247, 11.707], [5.884, 2.443, 5.687], [8.619, 1.49, 11.544], [0.564, 1.267, 5.602], [5.966, 4.636, 13.281], [8.22, 1.629, 8.487], [8.835, 5.965, 9.538], [3.351, 6.042, 10.37], [4.979, 0.571, 7.452], [3.121, 4.092, 7.87], [7.922, 2.227, 14.802], [0.529, 9.157, 9.839], [1.407, 0.008, 11.977], [8.508, 2.124, 5.447], [1.067, 4.334, 13.424], [9.2, 8.319, 6.064], [1.731, 8.315, 9.182], [8.0, 7.351, 5.458], [3.847, 1.286, 12.289], [5.835, 0.018, 8.705], [8.172, 8.093, 16.344], [1.862, 1.843, 8.964], [3.276, 1.653, 5.818], [4.438, 8.115, 9.04], [8.295, 2.023, 10.036], [3.296, 4.908, 9.237], [2.069, 6.034, 15.354], [0.948, 4.944, 14.901], [1.171, 8.642, 14.159], [1.974, 6.924, 10.072], [7.012, 6.582, 7.735], [7.921, 6.362, 10.872], [3.934, 6.487, 6.357], [3.167, 9.09, 9.318], [9.583, 1.3, 7.684], [5.411, 6.386, 5.662], [4.66, 1.943, 6.637], [0.157, 7.94, 5.415], [6.974, 6.236, 6.134], [9.357, 0.02, 11.315], [3.087, 2.094, 9.995], [5.437, 4.606, 11.762], [1.915, 0.639, 7.872], [9.534, 1.0, 6.08], [1.792, 3.168, 8.002], [2.84, 7.321, 5.497], [8.152, 7.243, 8.695], [7.395, 0.229, 8.299], [2.162, 9.77, 5.612], [4.149, 7.168, 7.798], [7.429, 4.682, 5.816], [3.195, 5.057, 6.582], [1.643, 8.293, 5.994], [5.866, 0.703, 14.792], [4.553, 7.136, 10.298], [9.048, 9.944, 5.813], [7.467, 2.858, 7.729], [6.585, 5.411, 10.919], [5.365, 0.717, 10.072], [7.287, 0.914, 14.038], [4.41, 3.12, 7.726], [1.981, 0.748, 6.227], [4.457, 1.77, 10.916], [0.65, 1.431, 9.977], [5.74, 8.941, 8.743], [8.615, 6.433, 12.312], [7.337, 3.072, 6.121], [9.196, 7.953, 7.667], [1.437, 8.235, 7.591], [0.395, -0.035, 10.778], [9.585, 2.544, 12.283], [0.5, 8.506, 21.402], [2.29, 0.493, 24.616], [0.537, 6.892, 25.04], [7.261, 1.241, 12.41], [2.293, 9.74, 23.032], [5.574, 1.225, 20.219], [5.79, 9.747, 23.028], [9.289, 0.494, 24.614], [5.79, 7.22, 23.229], [9.282, 9.948, 20.834], [5.79, 0.497, 24.612], [5.794, 8.867, 19.261], [7.503, 3.57, 21.262], [5.79, 1.97, 23.222], [7.469, 2.135, 19.601], [7.541, 8.334, 23.512], [7.54, 4.452, 24.985], [5.79, 5.747, 24.617], [0.541, 3.08, 23.514], [4.041, 4.451, 24.988], [0.595, 3.328, 21.386], [7.522, 7.584, 19.333], [4.145, 2.119, 19.032], [7.7, 2.461, 17.589], [4.037, 5.919, 21.215], [0.411, 6.423, 17.748], [2.425, 3.51, 19.25], [0.54, 4.45, 24.985], [9.29, 7.215, 23.219], [0.475, 0.497, 21.032], [7.543, 6.894, 25.039], [7.539, 8.534, 21.283], [7.541, 3.084, 23.511], [2.29, 7.213, 23.226], [8.984, 0.753, 19.155], [4.039, 8.332, 23.516], [9.451, 4.566, 20.959], [7.54, 9.702, 24.987], [0.538, 9.699, 24.982], [0.586, 5.797, 21.004], [2.29, 1.963, 23.224], [4.742, 4.871, 16.258], [4.038, 8.848, 21.257], [4.038, 6.892, 25.044], [5.599, 4.632, 20.891], [9.291, 1.966, 23.224], [9.382, 8.576, 19.308], [4.043, 3.339, 21.345], [2.368, 4.699, 20.901], [4.039, 3.083, 23.514], [4.106, 7.406, 19.59], [7.372, 9.336, 17.018], [2.124, 9.81, 20.893], [2.29, 5.743, 24.617], [5.789, 4.498, 23.03], [4.039, 1.643, 25.04], [4.041, 9.701, 24.989], [2.001, 1.671, 16.134], [7.539, 1.644, 25.037], [9.288, 9.743, 23.029], [2.776, 0.792, 19.716], [5.952, 9.968, 20.966], [9.291, 4.492, 23.028], [0.54, 1.641, 25.043], [3.426, 2.672, 17.062], [0.504, 7.216, 19.572], [5.24, 1.106, 17.685], [9.29, 5.746, 24.611], [7.583, 7.585, 14.929], [0.541, 8.329, 23.511], [2.292, 4.492, 23.032], [8.416, 10.276, 14.303], [2.486, 6.119, 19.38], [1.904, 1.531, 14.218], [2.792, 10.294, 16.099], [8.806, 0.653, 16.693], [0.619, 1.974, 19.392], [1.607, 8.115, 16.28], [0.434, 1.186, 17.188], [8.774, 6.085, 19.862], [4.39, 8.369, 14.754], [5.965, 6.308, 19.722], [3.017, 9.955, 13.698], [5.016, 9.585, 16.692], [9.316, 3.47, 19.303], [5.538, 6.351, 14.913], [3.938, 7.534, 17.588], [9.706, 8.583, 16.098], [9.931, 5.564, 15.033], [7.442, 4.7, 15.679], [9.071, 4.884, 17.232], [5.918, 2.898, 16.181], [7.664, 0.626, 21.213], [8.455, 4.331, 13.716], [1.526, 2.467, 12.313], [2.812, 4.99, 17.326], [7.917, 6.897, 17.434], [2.033, 8.602, 19.302], [5.695, 3.558, 19.175], [5.285, 3.158, 11.056], [9.502, 8.363, 13.685]]}, "notes_on_the_results": {"known_limit": "Where our DFT code holds a lanthanide's 4f shell in the core, it uses pslibrary's PAW files with an added f projector. That projector was set by agreement with VASP, so a repeat in VASP isn't wholly independent. "}, "run_times": ["melt and quench of 2 cells with the learned potential PET-MAD, 64 runs (174 atoms): 4,081 to 6,000 s each on 4 vCPUs (AMD EPYC).", "r²SCAN relaxation in our DFT code, 128 runs (174 atoms): 169 to 997 s each on 16 vCPUs (AMD EPYC, Intel Xeon).", "HSE06 single point in our DFT code, 4 runs (174 atoms): 548 to 1,548 s each on 16 vCPUs (AMD EPYC, Intel Xeon)."]}